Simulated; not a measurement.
{"formula": "InBS2", "space_group": "R-3m", "property": "infrared spectrum", "method": {"name": "r²SCAN, from the harmonic vibrations at Γ and the Born charges", "program": "dft", "known_error": "In our tests of r²SCAN on 200 measured infrared and Raman lines of 41 crystals, half of the frequencies were within 1.6% and nine in ten within 7%, soft ones worst, but no intensity was compared with a measurement."}, "notes": ["By symmetry, the optical modes are 8A1g + 12Eg, seen in Raman spectra alone; 7A2u + 11Eu, seen in infrared spectra alone; and 4A1u + 4A2g, seen in neither.", "Only a few kinds of bond are examined in naming a mode's motion, so it may also stretch others.", "The lines are at their harmonic, transverse frequencies. Stability away from Γ wasn't calculated. Intensities are areas, averaged over directions and for a mole of the formula as it's written. A relative one has the largest as 100, and is null where symmetry forbids the line. Brackets give the direction of the field that is absorbed. Only the main shares of the kinetic energy are given.", "The remaining notes are on the crystal's structure and ground state.", "The gap in r²SCAN is typically 20 to 30% too narrow, by our tests."], "values": {"infrared_active_lines": 18, "strongest_line_cm-1": 741, "its_intensity_km_per_mol": 389, "total_intensity_km_per_mol": 1697, "highest_polar_longitudinal_frequency_cm-1": 752, "lines": [{"frequency_cm-1": 29, "symmetry": "Eg", "relative_intensity": null, "raman_active": true, "kinetic_energy": "In 100%"}, {"frequency_cm-1": 39, "symmetry": "Eu (⊥ c)", "relative_intensity": 0, "raman_active": false, "kinetic_energy": "In 98%"}, {"frequency_cm-1": 40, "symmetry": "A2g", "relative_intensity": null, "raman_active": false, "kinetic_energy": "In 100%"}, {"frequency_cm-1": 41, "symmetry": "A2u (∥ c)", "relative_intensity": 13, "raman_active": false, "kinetic_energy": "In 56%, S 38%"}, {"frequency_cm-1": 43, "symmetry": "Eg", "relative_intensity": null, "raman_active": true, "kinetic_energy": "In 98%"}, {"frequency_cm-1": 44, "symmetry": "A1g", "relative_intensity": null, "raman_active": true, "kinetic_energy": "In 99%"}, {"frequency_cm-1": 49, "symmetry": "A1u", "relative_intensity": null, "raman_active": false, "kinetic_energy": "In 94%"}, {"frequency_cm-1": 62, "symmetry": "Eu (⊥ c)", "relative_intensity": 0, "raman_active": false, "kinetic_energy": "In 96%"}, {"frequency_cm-1": 70, "symmetry": "Eg", "relative_intensity": null, "raman_active": true, "kinetic_energy": "In 96%"}, {"frequency_cm-1": 72, "symmetry": "A2u (∥ c)", "relative_intensity": 10, "raman_active": false, "kinetic_energy": "In 83%, S 15%"}, {"frequency_cm-1": 73, "symmetry": "Eu (⊥ c)", "relative_intensity": 60, "raman_active": false, "kinetic_energy": "S 49%, In 43%"}, {"frequency_cm-1": 79, "symmetry": "A1g", "relative_intensity": null, "raman_active": true, "kinetic_energy": "In 100%"}, {"frequency_cm-1": 123, "symmetry": "A1u", "relative_intensity": null, "raman_active": false, "kinetic_energy": "S 84%"}, {"frequency_cm-1": 125, "symmetry": "Eu (⊥ c)", "relative_intensity": 1, "raman_active": false, "kinetic_energy": "S 89%"}, {"frequency_cm-1": 137, "symmetry": "Eg", "relative_intensity": null, "raman_active": true, "kinetic_energy": "S 95%"}, {"frequency_cm-1": 145, "symmetry": "A1g", "relative_intensity": null, "raman_active": true, "kinetic_energy": "S 91%"}, {"frequency_cm-1": 162, "symmetry": "Eg", "relative_intensity": null, "raman_active": true, "kinetic_energy": "S 88%"}, {"frequency_cm-1": 191, "symmetry": "Eu (⊥ c)", "relative_intensity": 8, "raman_active": false, "kinetic_energy": "S 95%"}, {"frequency_cm-1": 198, "symmetry": "A2g", "relative_intensity": null, "raman_active": false, "kinetic_energy": "S 96%"}, {"frequency_cm-1": 215, "symmetry": "Eu (⊥ c)", "relative_intensity": 9, "raman_active": false, "kinetic_energy": "S 89%"}, {"frequency_cm-1": 224, "symmetry": "Eg", "relative_intensity": null, "raman_active": true, "kinetic_energy": "S 97%"}, {"frequency_cm-1": 243, "symmetry": "A2u (∥ c)", "relative_intensity": 0, "raman_active": false, "kinetic_energy": "S 93%"}, {"frequency_cm-1": 257, "symmetry": "A2g", "relative_intensity": null, "raman_active": false, "kinetic_energy": "S 84%, B 16%"}, {"frequency_cm-1": 286, "symmetry": "Eu (⊥ c)", "relative_intensity": 14, "raman_active": false, "kinetic_energy": "S 97%"}, {"frequency_cm-1": 293, "symmetry": "A1g", "relative_intensity": null, "raman_active": true, "kinetic_energy": "S 97%"}, {"frequency_cm-1": 296, "symmetry": "Eg", "relative_intensity": null, "raman_active": true, "kinetic_energy": "S 93%"}, {"frequency_cm-1": 299, "symmetry": "A2u (∥ c)", "relative_intensity": 0, "raman_active": false, "kinetic_energy": "S 97%"}, {"frequency_cm-1": 310, "symmetry": "Eg", "relative_intensity": null, "raman_active": true, "kinetic_energy": "S 93%"}, {"frequency_cm-1": 319, "symmetry": "A1u", "relative_intensity": null, "raman_active": false, "kinetic_energy": "S 93%"}, {"frequency_cm-1": 372, "symmetry": "A1g", "relative_intensity": null, "raman_active": true, "kinetic_energy": "S 97%"}, {"frequency_cm-1": 374, "symmetry": "A2u (∥ c)", "relative_intensity": 6, "raman_active": false, "kinetic_energy": "S 96%"}, {"frequency_cm-1": 390, "symmetry": "A1g", "relative_intensity": null, "raman_active": true, "kinetic_energy": "S 94%"}, {"frequency_cm-1": 396, "symmetry": "Eu (⊥ c)", "relative_intensity": 5, "raman_active": false, "kinetic_energy": "S 91%"}, {"frequency_cm-1": 396, "symmetry": "Eg", "relative_intensity": null, "raman_active": true, "kinetic_energy": "S 88%"}, {"frequency_cm-1": 533, "symmetry": "Eg", "relative_intensity": null, "raman_active": true, "kinetic_energy": "B 82%, S 18%", "motion": "stretches B–S"}, {"frequency_cm-1": 552, "symmetry": "A1g", "relative_intensity": null, "raman_active": true, "kinetic_energy": "B 84%, S 16%", "motion": "stretches B–S"}, {"frequency_cm-1": 569, "symmetry": "Eu (⊥ c)", "relative_intensity": 76, "raman_active": false, "kinetic_energy": "B 78%, S 22%", "motion": "stretches B–S"}, {"frequency_cm-1": 600, "symmetry": "A2u (∥ c)", "relative_intensity": 61, "raman_active": false, "kinetic_energy": "B 83%, S 17%", "motion": "stretches B–S"}, {"frequency_cm-1": 656, "symmetry": "A2g", "relative_intensity": null, "raman_active": false, "kinetic_energy": "B 80%, S 20%", "motion": "stretches B–S"}, {"frequency_cm-1": 658, "symmetry": "Eu (⊥ c)", "relative_intensity": 68, "raman_active": false, "kinetic_energy": "B 84%, S 16%", "motion": "stretches B–S"}, {"frequency_cm-1": 672, "symmetry": "A1u", "relative_intensity": null, "raman_active": false, "kinetic_energy": "B 82%, S 18%", "motion": "stretches B–S"}, {"frequency_cm-1": 705, "symmetry": "Eg", "relative_intensity": null, "raman_active": true, "kinetic_energy": "B 89%", "motion": "stretches B–S"}, {"frequency_cm-1": 712, "symmetry": "A2u (∥ c)", "relative_intensity": 3, "raman_active": false, "kinetic_energy": "B 89%", "motion": "stretches B–S"}, {"frequency_cm-1": 734, "symmetry": "Eg", "relative_intensity": null, "raman_active": true, "kinetic_energy": "B 87%", "motion": "stretches B–S"}, {"frequency_cm-1": 738, "symmetry": "A1g", "relative_intensity": null, "raman_active": true, "kinetic_energy": "B 95%", "motion": "stretches B–S"}, {"frequency_cm-1": 741, "symmetry": "Eu (⊥ c)", "relative_intensity": 100, "raman_active": false, "kinetic_energy": "B 86%", "motion": "stretches B–S"}]}, "structure": {"cell": {"a": 9.951, "c": 17.533}, "sites": [["In", "18h", 0.1374, 0.8626, 0.0829], ["B", "18h", 0.1022, 0.8978, 0.2948], ["S", "18h", 0.1068, 0.8932, 0.7392], ["S", "18h", 0.1246, 0.8754, 0.4064]], "relaxed_in": "r²SCAN", "starting_structure": "a calculated one from the Alexandria database"}, "ground_state": {"method": "r²SCAN", "program": "dft", "energy_above_hull_meV_per_atom": 160, "magnetic_order": "none"}, "notes_on_the_results": {"notes": ["The Born charges, as means over directions and each element's atoms, are 2.29 for In, 1.64 for B and −1.96 for S. A line's dipole needn't follow from the mean Born charges, since their principal values run from 1.62 to 2.77 for In, from 1.05 to 2.16 for B and from −2.85 to −1.22 for S."]}, "run_times": {"this_property": ["r²SCAN DFPT Γ-point phonons, permittivity and Born charges with their ground state (24 atoms, 50 k-points, further k-points of its own for the field's response): 3.4 min on 16 vCPUs (Intel Xeon).", "r²SCAN DFPT Γ-point phonons with their ground state (24 atoms, 175 k-points): 72 s on 16 vCPUs (AMD EPYC).", "Together these used 74 vCPU-minutes."]}}